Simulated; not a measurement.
{"formula": "Ni2Si", "space_group": "P6_3/mmc", "property": "core-level shift in X-ray photoemission", "of": {"line": "Si 2p", "reference": "silicon, in space group 227"}, "method": {"name": "r²SCAN without spin–orbit coupling, with a core electron lifted to the Fermi level on one atom in a supercell of 48 atoms, and the valence electrons relaxed (ΔSCF). Our own script subtracts the reference crystal's result", "program": "VASP 6.6.1, with our DFT code and pydefect 0.10.1 for a charged supercell's images", "known_error": "In our tests on 43 lines of metals it missed the measured shifts by 0.3 eV on average, and Pd's and Pt's in intermetallics were about 0.6 too high."}, "notes": ["The reference is counted from its valence band's top, so the shift is higher than it would be from its Fermi level, by up to its gap. The reference's hole is corrected for its periodic images, and that is subtracted with it.", "A positive shift is a higher binding energy than the reference's. The initial-state part is from the level's depth in the ground state, and the screening part is positive where the hole is screened less well than in the reference. Satellites, vibrations and surfaces are left out.", "The level's depth is from the crystal's own cell, and the screening part from two runs of the supercell with the same settings, with the hole and without. There the hole's atom is a species of its own, and the others may have softer PAW files.", "The reference was calculated at its measured structure.", "The remaining notes are on the crystal's structure and ground state.", "A real form can lie above another if it is made at high pressure or temperature. DFT can also misrank two forms, as r²SCAN puts rutile above anatase, and hcp Co above bcc."], "values": {"binding_energy_from_the_fermi_level_eV": 99.56, "binding_energy_shift_eV": 0.77, "initial_state_part_eV": 1.0, "screening_part_eV": -0.23, "counted_from": "the Fermi level", "reference_counted_from": "the valence band's top"}, "structure": {"cell": {"a": 3.87, "c": 4.926}, "sites": [["Ni", "2a", 0, 0, 0], ["Ni", "2c", "1/3", "2/3", 0.25], ["Si", "2d", "1/3", "2/3", 0.75]], "relaxed_in": "r²SCAN", "starting_structure": "a calculated one from the Materials Project"}, "ground_state": {"method": "r²SCAN", "program": "our DFT code", "energy_above_hull_meV_per_atom": 50, "magnetic_order": "none"}, "notes_on_the_results": {"notes": ["The remaining notes are on the crystal's structure and ground state.", "The crystal lies 50 meV per atom above another structure of this formula, a measured one (COD 2310985) in space group Pnma."]}, "run_times": {"this_property": ["Our DFT code, r²SCAN DFPT permittivity and Born charges with their ground state (2 atoms, 9×9×9 k-mesh, further k-points of its own for the field's response): 3 s on 4 vCPUs (AMD EPYC).", "pydefect, image-charge correction: 2 s on 4 vCPUs (AMD EPYC).", "Its runs, timed or not, include those on its reference."]}}